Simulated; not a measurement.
{"formula": "BaHfSe3", "space_group": "Cmcm", "property": "band gap", "method": {"name": "HSE06, without phonons or spin–orbit coupling, but for the values that name the coupling", "program": "dft", "known_error": "In our tests on 27 semiconductors to which it gave under 1 eV, HSE06 missed the measured gap by 0.2 eV on average."}, "notes": ["The change that spin–orbit coupling makes to the gap is from HSE06 made self-consistent with it.", "Coordinates of k are in the reciprocal axes of the conventional cell."], "caution": "The crystal's structure or ground state is in some doubt; see the notes after the results.", "values": {"band_gap_eV": 0.94, "gap_type": "indirect", "valence_top_at": "zone-boundary point k = (0.5, 0.5, 0.5)", "conduction_bottom_at": "zone-boundary point k = (0, 1, 0)", "least_direct_gap_eV": 1.15, "least_direct_gap_at": "zone-boundary point k = (0, 1, 0)", "band_gap_with_spin_orbit_eV": 0.93, "least_direct_gap_with_spin_orbit_eV": 0.99}, "structure": {"cell": {"a": 5.17, "b": 21.628, "c": 5.225}, "sites": [["Ba", "4c", 0, 0.1603, 0.25], ["Hf", "4c", 0, 0.4277, 0.25], ["Se", "4c", 0, 0.31, 0.25], ["Se", "4c", 0, 0.5588, 0.25], ["Se", "4c", 0, 0.9352, 0.25]], "relaxed_in": "r²SCAN+rVV10", "starting_structure": "a calculated one from the Alexandria database"}, "ground_state": {"method": "r²SCAN+rVV10", "program": "dft", "energy_above_hull_meV_per_atom": 100, "band_gap_eV": 0.6, "band_gap_with_spin_orbit_eV": 0.59, "magnetic_order": "none"}, "notes_on_the_results": {"notes": ["The remaining notes are on the crystal's structure and ground state.", "The crystal lies 100 meV per atom above another structure of this formula, one from our own calculations in space group Pnma."]}, "run_times": {"this_property": ["HSE06 single point with band energies, 2 runs (10 atoms): 22 s (20 k-points, bands at 3 k-points) and 38 s (60 k-points, bands at 2 k-points) on 16 vCPUs (Intel Xeon).", "HSE06+SOC single point with band energies (10 atoms, 20 k-points, bands at 3 k-points): 80 s on 32 vCPUs (Intel Xeon).", "Together these used 59 vCPU-minutes."]}}